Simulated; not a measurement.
{"material": "amorphous Si₄₂B₂₉Ge₁₈Al₁₁ oxide", "family": "silicate glasses and oxynitrides", "design": {"base": "Si", "second": "B", "second_percent": 29, "third": "Ge", "third_percent": 18, "fourth": "Al", "fourth_percent": 11, "nitrogen": 0}, "nominal_atomic_percent": {"Al": 3.93, "B": 10.36, "Ge": 6.43, "O": 64.29, "Si": 15.0}, "method": "One cell of this glass, which learned potentials quenched from the melt and DFT then relaxed. One cell's values scatter about the glass's. Springs kept the hot anions from pairing. So fast a quench leaves more disorder than a real glass has, and the composition may really crystallise or unmix. VASP then calculated the cells in r²SCAN+rVV10 at one k-point, without spin. A cell counts as relaxed if no force is over 0.15 eV/Å. A learned potential proposes how the ions follow a strain or a field, and directions in which it slides are pinned. That can leave one cell's modulus a fifth too high. The moduli are Voigt's averages, an upper bound. Neighbours are counted within 1.32 times the cation's usual distance to its three nearest anions, and their means are over the cations. The mean bond length averages each kind of bond's median. The formation energy is from the elements' crystals and molecules, whose runs had their own cutoff and k-meshes, with no correction. The electrons' responses are plain r²SCAN's. The spectrum is of independent electrons on a finer mesh, with the empty bands raised by HSE06's shift. Tauc's line is fitted where α is 30,000 to 100,000 per cm, and no gap is given where it ends well below the cells' lowest transitions. The index is at 633 nm, from ε∞ in a finite field, with that spectrum's dispersion.", "check_against_measurements": {"summary": "Against measurements on dense films and bulk glasses of oxides and oxynitrides, this method's mean error, and its root-mean-square error in a change, were: density 1% low and 5% (45 cases); Young's modulus 18% low and 21% (29 cases); index 1% high and 3% (34 cases); dielectric constant κ 3% low and 37% (76 cases); Tauc gap 13% low and 23% (31 cases, and 1 with no value). Over amorphous materials of all sorts, they were 1% high and 2% for 50 bond lengths, and 1% high and 13% for 53 coordination numbers. No formation energy or thermal conductivity was compared.", "properties": {"density": {"bar": "met", "least_change_taken_as_resolved": "12%"}, "Young's modulus": {"bar": "missed, with an error in a change of 21% (23% among films), against a bar of 11% and 64% for predicting no change", "least_change_taken_as_resolved": "26%"}, "refractive index": {"bar": "missed, with an error in a change of 4.1% among films, against a bar of 3.5% and 19% for predicting no change", "least_change_taken_as_resolved": "7%"}, "dielectric constant κ": {"bar": "missed, with an error in a change of 37% (45% among films), against a bar of 15% and 90% for predicting no change", "least_change_taken_as_resolved": "57%"}, "Tauc gap": {"bar": "missed, with an error in a change of 23%, against a bar of 9% and 39% for predicting no change", "least_change_taken_as_resolved": "26%"}, "mean bond length": {"bar": "missed, with an error in a change of 2.7% among films, against a bar of 2% and 22% for predicting no change", "least_change_taken_as_resolved": "4%"}, "mean coordination number": {"bar": "missed, with an error in a change of 13% (15% among films), against a bar of 10% and 69% for predicting no change", "least_change_taken_as_resolved": "17%"}}}, "atoms_in_the_cell": {"Al": 4, "B": 10, "Ge": 6, "O": 63, "Si": 15}, "density_g_per_cm3": 2.569, "youngs_modulus_gpa": 58.281, "mean_coordination": 3.714, "mean_bond_length_angstrom": 1.598, "formation_energy_ev_per_atom": -2.643, "bulk_modulus_gpa": 30.321, "shear_modulus_gpa": 24.703, "failures": [], "structure_from_the_learned_potential": {"cubic_cell_side_angstrom": 11.122, "positions_angstrom": {"Al": [[5.814, 3.267, 5.747], [2.204, 8.488, 9.268], [6.845, 9.191, 0.14], [5.914, 10.605, 2.87]], "B": [[8.18, 3.126, 3.871], [1.517, 0.585, 5.12], [5.338, 0.518, 0.299], [1.54, 2.445, 10.399], [8.954, 3.51, 1.453], [0.304, 8.013, 7.006], [6.822, 3.649, 8.568], [9.417, 6.343, 10.722], [7.743, 7.038, 6.214], [1.198, 6.012, 3.164]], "Ge": [[4.192, 8.448, 6.997], [9.121, 9.405, 6.226], [2.707, 10.41, 2.957], [0.062, 5.237, 6.46], [10.964, 2.624, 4.441], [6.974, 7.447, 2.589]], "O": [[8.447, 9.568, 0.617], [8.202, 9.95, 7.61], [5.673, 1.793, 0.674], [8.12, 6.065, 11.078], [6.498, 8.988, 3.108], [4.876, 1.821, 5.857], [2.954, 8.617, 5.766], [6.344, 2.865, 9.607], [8.099, 2.94, 0.554], [6.069, 4.569, 0.546], [5.884, 8.88, 6.914], [9.738, 4.656, 7.239], [8.213, 6.813, 7.489], [10.75, 10.963, 0.345], [7.798, 4.549, 8.964], [6.811, 6.225, 5.688], [3.629, 9.539, 8.422], [0.003, 4.275, 4.972], [8.268, 8.068, 5.476], [8.528, 3.776, 2.737], [3.57, 1.095, 8.176], [6.244, 5.985, 3.137], [10.298, 6.812, 0.523], [2.629, 0.548, 5.871], [1.426, 5.118, 7.493], [2.81, 8.661, 3.117], [7.196, 3.287, 4.678], [4.221, 6.815, 7.553], [1.53, 3.109, 0.484], [2.138, 10.905, 1.406], [7.076, 0.548, 3.606], [2.785, 3.084, 6.867], [3.147, 7.187, 9.914], [0.061, 6.742, 3.07], [1.542, 3.155, 9.244], [11.03, 6.95, 6.186], [6.391, 3.577, 7.336], [5.615, 6.235, 9.744], [9.804, 6.158, 9.433], [6.336, 7.488, 0.832], [10.225, 3.865, 1.088], [6.637, 8.988, 9.575], [10.541, 8.967, 2.034], [1.554, 9.594, 10.347], [1.395, 10.976, 3.988], [9.159, 10.693, 5.07], [9.185, 2.068, 4.249], [0.504, 2.527, 2.853], [1.373, 4.936, 2.334], [0.488, 1.446, 5.506], [4.445, 0.164, 10.452], [5.943, 10.564, 0.98], [1.554, 1.098, 10.326], [4.594, 7.198, 4.638], [9.388, 0.155, 2.478], [4.891, 4.574, 5.045], [1.247, 7.957, 7.944], [2.159, 6.379, 4.087], [10.751, 9.201, 6.769], [8.666, 7.142, 2.6], [3.614, 4.702, 8.901], [4.287, 11.038, 3.211], [5.866, 11.05, 8.272]], "Si": [[6.708, 9.671, 8.116], [3.078, 7.695, 4.383], [4.366, 11.037, 8.857], [1.23, 10.889, 0.072], [8.638, 0.452, 3.857], [6.51, 6.016, 11.053], [9.744, 10.191, 1.326], [4.116, 6.234, 9.078], [0.621, 3.659, 1.676], [3.52, 1.661, 6.65], [5.599, 5.92, 4.646], [2.367, 3.983, 8.144], [6.542, 3.059, 0.076], [10.152, 7.405, 2.038], [8.848, 5.533, 8.262]]}}, "structure_relaxed_by_dft": {"cubic_cell_side_angstrom": 11.039, "positions_angstrom": {"Al": [[5.75, 3.225, 5.692], [2.211, 8.408, 9.23], [6.765, 9.114, 0.166], [5.835, 10.528, 2.897]], "B": [[8.118, 3.161, 3.83], [1.462, 0.547, 5.097], [5.26, 0.516, 0.343], [1.526, 2.404, 10.244], [8.912, 3.509, 1.422], [0.343, 7.99, 6.947], [6.771, 3.574, 8.509], [9.392, 6.296, 10.637], [7.685, 6.986, 6.202], [1.22, 5.926, 3.135]], "Ge": [[4.144, 8.406, 6.923], [9.074, 9.35, 6.195], [2.626, 10.307, 2.938], [0.092, 5.24, 6.346], [10.885, 2.617, 4.372], [6.934, 7.387, 2.614]], "O": [[8.366, 9.475, 0.638], [8.155, 9.888, 7.579], [5.598, 1.783, 0.733], [8.083, 6.035, 10.979], [6.465, 8.93, 3.139], [4.849, 1.752, 5.765], [2.89, 8.577, 5.699], [6.275, 2.817, 9.564], [8.041, 2.888, 0.574], [6.034, 4.539, 0.581], [5.835, 8.851, 6.845], [9.691, 4.626, 7.119], [8.166, 6.765, 7.477], [10.64, 10.904, 0.327], [7.791, 4.437, 8.887], [6.742, 6.177, 5.693], [3.599, 9.481, 8.376], [0.026, 4.283, 4.85], [8.218, 8.01, 5.451], [8.525, 3.805, 2.712], [3.543, 1.121, 8.112], [6.199, 5.919, 3.144], [10.257, 6.801, 0.517], [2.585, 0.49, 5.836], [1.452, 5.119, 7.385], [2.747, 8.55, 3.043], [7.114, 3.329, 4.609], [4.194, 6.774, 7.485], [1.54, 3.059, 0.416], [2.099, 10.899, 1.406], [6.977, 0.579, 3.619], [2.762, 3.061, 6.732], [3.145, 7.099, 9.868], [0.088, 6.663, 3.046], [1.504, 3.122, 9.093], [10.973, 6.955, 6.09], [6.312, 3.514, 7.285], [5.61, 6.161, 9.653], [9.795, 6.052, 9.361], [6.275, 7.427, 0.855], [10.171, 3.873, 1.022], [6.556, 8.914, 9.518], [10.469, 8.936, 2.064], [1.539, 9.466, 10.341], [1.303, 10.832, 3.981], [9.105, 10.635, 5.035], [9.099, 2.086, 4.231], [0.483, 2.478, 2.775], [1.417, 4.872, 2.283], [0.476, 1.462, 5.473], [4.375, 0.173, 10.404], [5.864, 10.473, 1.016], [1.538, 1.054, 10.172], [4.565, 7.175, 4.62], [9.277, 0.202, 2.452], [4.798, 4.537, 5.038], [1.281, 7.901, 7.887], [2.161, 6.278, 4.088], [10.709, 9.187, 6.742], [8.622, 7.073, 2.604], [3.615, 4.631, 8.8], [4.203, 10.922, 3.239], [5.834, 11.004, 8.243]], "Si": [[6.654, 9.614, 8.07], [3.037, 7.626, 4.34], [4.325, 10.98, 8.809], [1.202, 10.809, 0.064], [8.542, 0.479, 3.844], [6.478, 5.974, 10.983], [9.653, 10.136, 1.33], [4.108, 6.164, 9.001], [0.645, 3.621, 1.609], [3.489, 1.625, 6.563], [5.538, 5.868, 4.647], [2.361, 3.951, 8.02], [6.479, 3.024, 0.114], [10.102, 7.365, 2.039], [8.816, 5.456, 8.195]]}}, "run_times": ["melt and quench on the learned potential PET-MAD-S 1.6 (with VASP's single points, to correct its pressure), 6 runs (98 to 101 atoms): 7,236 to 15,382 s each on 4 vCPUs (AMD EPYC).", "r²SCAN+rVV10 relaxation in VASP, 6 runs (98 to 101 atoms): 413 to 1,381 s each on 16 vCPUs (AMD EPYC, Intel Xeon).", "r²SCAN response to a field in VASP, 4 runs (98 to 101 atoms): 1,311 to 2,363 s each on 16 vCPUs (AMD EPYC, Intel Xeon).", "r²SCAN response to a field in VASP (again, by damped steps, as the Born charges had missed their sum rule), 2 runs (98 to 101 atoms): 1,867 to 2,496 s each on 16 vCPUs (AMD EPYC).", "r²SCAN+rVV10 force constants in VASP, 4 runs (98 to 101 atoms): 984 to 1,288 s each on 16 vCPUs (AMD EPYC, Intel Xeon).", "r²SCAN+rVV10 elastic constants in VASP, 5 runs (98 to 101 atoms): 1,724 to 2,266 s each on 16 vCPUs (AMD EPYC, Intel Xeon).", "HSE06 levels in VASP, 4 runs (98 to 101 atoms): 185 to 230 s each on 16 vCPUs (AMD EPYC, Intel Xeon).", "r²SCAN optical spectrum in VASP, 4 runs (98 to 101 atoms): 354 to 863 s each on 16 vCPUs (AMD EPYC, Intel Xeon).", "r²SCAN+rVV10 elastic constants in VASP, with no result: 2,443 s on 16 vCPUs (Intel Xeon)."]}